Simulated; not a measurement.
{"formula": "ZrTiMn4", "space_group": "R3m", "property": "magnetic ground state among collinear orders", "method": {"name": "r²SCAN", "program": "dft", "known_error": "On metals of V to Ni other than oxides and halides in our tests, it told rightly whether a magnet has a net moment or is an antiferromagnet in 82 of 96, made strong magnets' net moments 14% too large on average, and gave moments to 13 of 22 that have no magnetic order. Its competing phases and elements may have used any of our builds. Put on one zero, their energies agreed within 0.13 meV per atom in nine of ten, but about one magnetic run in fifty ended in another state."}, "notes": ["The moments are spins alone, and a site's is that within a sphere whose radius is about 0.4 of its atom's shortest bond.", "A label such as Mn2 counts that element's sites, in the structure's order.", "The polarisation is averaged over about 0.1 eV.", "Moments that are too large can reverse the polarisation's sign, as they do in iron.", "In our tests r²SCAN made most magnetic metals' net moments too large, a few by over half. A weak moment can be several times too large, and even a large one may not be real.", "r²SCAN's large moments on Mn made several metals' volumes over 5% too large in our tests."], "caution": "Some of these results are doubtful; see the notes after them.", "values": {"magnetic_order": "ferrimagnetic", "kind_of_order_is_decided_in_this_method": true, "net_moment_μB_per_formula_unit": 3.97, "magnetisation_T": 0.5, "site_moments_μB": {"Zr": -0.5, "Ti": -1.16, "Mn2": 3.06, "Mn1": -2.88}, "spin_polarisation_at_fermi_level_percent": 36, "list_of_orders": [{"order": "the ground state's order (spins opposed in half of the Mn–Mn pairs at 2.54 Å, 3/4 of the Mn–Ti pairs at 2.98 Å and half of the Mn–Mn pairs at 4.40 Å)", "energy_meV_per_magnetic_atom": -53}, {"order": "spins opposed in 2/3 of the Mn–Mn pairs at 2.54 Å and 2/3 at 4.40 Å (no moment on Ti)", "energy_meV_per_magnetic_atom": -32}, {"order": "spins opposed in 2/3 of the Mn–Mn pairs at 2.54 Å and 1/3 at 4.40 Å (no moment on Ti)", "energy_meV_per_magnetic_atom": -16.2}, {"order": "Mn opposed to Ti (spins opposed in none of the Mn–Mn pairs at 2.54 Å, all of the Mn–Ti pairs at 2.98 Å and none of the Mn–Mn pairs at 4.40 Å) (1.6 μB on Ti)", "energy_meV_per_magnetic_atom": 0}]}, "structure": {"cell": {"a": 5.193, "c": 11.901}, "sites": [["Zr", "3a", 0, 0, 0], ["Ti", "3a", 0, 0, 0.2519], ["Mn", "3a", 0, 0, 0.6254], ["Mn", "9b", 0.1662, 0.8338, 0.4588]], "relaxed_in": "r²SCAN", "starting_structure": "a calculated one from the Alexandria database"}, "ground_state": {"method": "r²SCAN", "program": "dft", "energy_above_hull_meV_per_atom": 27}, "notes_on_the_results": {"notes": ["By their coarse meshes of k-points, the list's energies can be several meV off.", "The crystal's relaxation began in space group F-43m with 6 atoms in the primitive cell, and didn't keep that symmetry.", "The crystal lies 27 meV per atom above another structure of this formula, one from the Materials Project in space group C2/m.", "Spins are opposed in all of the Mn1–Mn2 pairs at 2.49 Å and in none of the Mn2–Mn2 pairs at 2.60 Å.", "This is the lowest state found from 25 collinear starts. The list's distances and energies, per Mn, are from rougher runs with fewer k-points, on one structure from earlier in the search, far from the final one. With the two compared states relaxed and with the full k-points, this state lies 154 meV per Mn below the state that parallel spins led to. Some spins of a parallel start turned over by themselves, so there is no relaxed parallel state to compare with. The list leaves out further states, from −3.8 up.", "By our own fit to the orders' energies, the Mn–Mn pairs at 2.54 Å favour opposed spins, yet this order has half of them parallel. So a non-collinear order, which this search leaves out, may be lower.", "This order ends lower than in the list, after a relaxation that strains the crystal by up to 4.5%."]}}